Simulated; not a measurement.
{"formula": "NaTi4O8", "space_group": "P-1", "property": "band gap", "method": {"name": "HSE06, without phonons or spin–orbit coupling", "program": "dft", "known_error": "In our tests on seven magnetic oxides of Ti or V, HSE06's gap was 0.9 to 2.2 eV wider than the measured one."}, "notes": ["The least direct gap is taken within one spin.", "HSE06's band edges were sought on its k-mesh, at points where the ground state's bands lie at or near their edges, and where its own levels pointed to a narrower gap. So a place that symmetry doesn't fix is usually taken from those bands, and is only rough.", "HSE06 can hold up moments and open a false gap in a compound that is really a metal, as many with one d electron or a mixed valence are.", "Coordinates of k are in the reciprocal axes of the conventional cell.", "The remaining notes are on the crystal's structure and ground state.", "r²SCAN+U can choose the wrong magnetic order, or give one to a crystal that really has none.", "A U can give moments to a compound with one d electron that really has none, as it does the metal SrVO₃, and VO₂, whose ions really pair.", "With a U, an order of the d orbitals can distort a crystal far more than it really does."], "structure": {"cell": {"a": 6.477, "b": 8.444, "c": 11.439, "alpha": 100.64, "beta": 99.04, "gamma": 102.16}, "sites": [["Na", "1a", 0, 0, 0], ["Na", "1g", 0, 0.5, 0.5], ["Na", "2i", 0.0024, 0.2511, 0.7518], ["Ti", "2i", 0.2882, 0.8784, 0.5274], ["Ti", "2i", 0.2887, 0.6328, 0.7773], ["Ti", "2i", 0.2913, 0.1277, 0.2782], ["Ti", "2i", 0.2931, 0.3813, 0.0295], ["Ti", "2i", 0.2973, 0.7452, 0.0465], ["Ti", "2i", 0.2988, 0.4979, 0.2967], ["Ti", "2i", 0.3034, 0.9994, 0.8001], ["Ti", "2i", 0.3039, 0.2509, 0.5499], ["O", "2i", 0.0014, 0.718, 0.0313], ["O", "2i", 0.0032, 0.4695, 0.2834], ["O", "2i", 0.0071, 0.7837, 0.4705], ["O", "2i", 0.0085, 0.0363, 0.2236], ["O", "2i", 0.2855, 0.0807, 0.6456], ["O", "2i", 0.2902, 0.3287, 0.4002], ["O", "2i", 0.2929, 0.842, 0.9029], ["O", "2i", 0.297, 0.5896, 0.156], ["O", "2i", 0.3472, 0.0435, 0.4272], ["O", "2i", 0.3484, 0.8006, 0.6732], ["O", "2i", 0.3507, 0.2946, 0.1839], ["O", "2i", 0.3569, 0.5571, 0.9329], ["O", "2i", 0.3617, 0.1943, 0.9131], ["O", "2i", 0.3644, 0.4447, 0.6649], ["O", "2i", 0.369, 0.6992, 0.4202], ["O", "2i", 0.3689, 0.9499, 0.1712]], "relaxed_in": "r²SCAN+U (U = 1.4 eV on Ti)", "starting_structure": "a guess, made by putting other elements into another crystal's structure, and relaxing or resizing it with learned potentials"}, "values": {"band_gap_eV": 1.04, "gap_type": "indirect, but nearly direct", "valence_top_at": "Γ", "conduction_bottom_at": "near k = (−0.37, 0.31, 0.33)", "least_direct_gap_eV": 1.06, "least_direct_gap_at": "near k = (0.32, −0.01, 0.03)", "sizes_of_the_largest_moments_within_atomic_spheres_μB": {"Ti": 0.59}}, "ground_state": {"method": "r²SCAN+U", "program": "dft", "energy_above_hull_meV_per_atom": 0, "band_gap_eV": 0.43, "magnetic_order": "ferromagnetic"}, "notes_on_the_results": {"notes": ["Both edges belong to the majority spin.", "The remaining notes are on the crystal's structure and ground state.", "The crystal's relaxation began in space group C2/m with 13 atoms in the primitive cell, and didn't keep that symmetry."]}, "run_times": {"this_property": ["HSE06 single point with band energies (52 atoms, 18 k-points, bands at 10 k-points, spin-polarised): 3.8 min on 32 vCPUs (Intel Xeon)."]}}